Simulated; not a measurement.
{"formula": "Sr2BrCl3", "space_group": "Amm2", "property": "effective masses", "method": {"name": "r²SCAN+rVV10 without spin–orbit coupling or phonons, as the bare bands' conductivity masses, averaged over each edge's carriers at 300 K", "program": "The DFT code and BoltzTraP2 26.3.1", "known_error": "In our tests against HSE06 with spin–orbit coupling, r²SCAN's mean masses were 8% off for the electrons of 12 semiconductors and 13% off for the holes of nine, which were mostly too light."}, "notes": ["A carrier's mass is the harmonic mean over directions.", "The distance to the next band is the least at one k-point, among the states within 0.1 eV of the edge.", "A density-of-states mass gives the effective density of states at 300 K, and can lie under the conductivity mass where a band isn't parabolic.", "The remaining notes are on the crystal's structure and ground state.", "The gap of a halide in r²SCAN+rVV10 is typically 25 to 35% too narrow, by our tests."], "values": {"electron_mass_mₑ": 0.45, "electron_masses_by_direction_mₑ": {"along a": 0.4, "along c": 0.47, "along b": 0.48}, "electron_density_of_states_mass_mₑ": 0.44, "effective_density_of_conduction_states_at_300_K_per_cm3": 7.4e+18, "conduction_bottom_at": "Γ", "distance_to_the_next_conduction_band_eV": 0.41, "hole_mass_mₑ": 2.9, "hole_masses_by_direction_mₑ": {"along b": 2.3, "along c": 3.0, "along a": 3.6}, "hole_density_of_states_mass_mₑ": 2.5, "effective_density_of_valence_states_at_300_K_per_cm3": 9.9e+19, "valence_top_at": "Γ", "distance_to_the_next_valence_band_eV": 0.32}, "structure": {"cell": {"a": 4.507, "b": 9.364, "c": 9.741}, "sites": [["Sr", "2a", 0, 0, 0], ["Sr", "2b", 0.5, 0, 0.4812], ["Br", "2a", 0, 0, 0.6898], ["Cl", "2a", 0, 0, 0.2958], ["Cl", "4e", 0.5, 0.1941, 0.9983]], "relaxed_in": "r²SCAN+rVV10", "starting_structure": "a calculated one from the Alexandria database"}, "ground_state": {"method": "r²SCAN+rVV10", "program": "dft", "energy_above_hull_meV_per_atom": 94, "magnetic_order": "none"}, "run_times": {"this_property": ["r²SCAN+rVV10 single point with band energies, 3 runs (6 atoms, 48 k-points): from 9 s (bands at 29 k-points) to 13 s (bands at 52 k-points) on 4 vCPUs (Intel Xeon), summing to 33 s.", "r²SCAN+rVV10 single point with band energies, 3 runs (6 atoms, 48 k-points): from 8 s (bands at 123 k-points) to 10 s (bands at 320 k-points) on 16 vCPUs (Intel Xeon), summing to 28 s.", "BoltzTraP2, band interpolation and Boltzmann transport (6 atoms, 5 bands, 268 irreducible k-points): 8 s on 4 vCPUs (AMD EPYC).", "Together these used 10 vCPU-minutes."]}}